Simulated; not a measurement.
{"formula": "FeNiRh", "space_group": "Imm2", "property": "plasma frequency and Fermi velocity", "method": {"name": "r²SCAN", "program": "The DFT code and BoltzTraP2 26.3.1", "known_error": "In our tests on 28 metals, its plasma frequencies missed the measured ones by 13% in the median and were mostly too high, most of all in the magnets Fe and FeSn, at 1.7 and 2.6 times the measured."}, "notes": ["BoltzTraP2 interpolated the bands from 941 irreducible k-points. The sums over the Fermi surface are at 300 K, without spin–orbit coupling. The plasma frequency is Drude's, unscreened. All electrons are taken to have one mean free path λ, which isn't calculated. Correlations that make electrons heavier are left out.", "These are the figures of the magnetic order that is given, and can change much with that order.", "The remaining notes are on the crystal's structure and ground state.", "r²SCAN puts the magnetic metals Cr, Fe and Co too low in energy beside many of their compounds, so one that has been made can seem unstable, most of all where that element is among its competing phases.", "r²SCAN can give a metal moments that are too large, or that the real one lacks, and can choose the wrong order."], "caution": "The crystal's structure or ground state is in some doubt; see the notes after the results.", "values": {"plasma_frequency_eV": 5.3, "rms_fermi_velocity_1e5_m_per_s": 4.44, "resistivity_times_mean_free_path_1e-16_ohm_m2": 11.5, "lowest_plasma_frequency_eV": 5.19, "highest_plasma_frequency_eV": 5.43, "resistivity_times_mean_free_path_along_best_axis_1e-16_ohm_m2": 10.2, "resistivity_times_mean_free_path_along_worst_axis_1e-16_ohm_m2": 14.4, "spin_polarisation_of_current_percent": 78}, "structure": {"cell": {"a": 2.854, "b": 2.999, "c": 8.75}, "sites": [["Fe", "2a", 0, 0, 0], ["Ni", "2a", 0, 0, 0.3516], ["Rh", "2a", 0, 0, 0.6667]], "relaxed_in": "r²SCAN", "starting_structure": "a calculated one from the Alexandria database"}, "ground_state": {"method": "r²SCAN", "program": "dft", "energy_above_hull_meV_per_atom": 97, "magnetic_order": "ferromagnetic"}, "notes_on_the_results": {"notes": ["The plasma frequency is 5.43 eV along c, 5.26 along a and 5.19 along b, with a root mean square of 5.30.", "The resistivity times λ is 10.2 × 10⁻¹⁶ Ω m² along a, 10.6 along b and 14.4 along c, with a harmonic mean of 11.5.", "The mean plasma frequency is 4.99 eV for the majority spin and 1.76 eV for the minority spin, which add in squares. In these sums the two spins have 0.12 and 0.56 states per eV and atom, with root-mean-square velocities of 9.89 and 1.63 × 10⁵ m/s. With one relaxation time, the current's spin polarisation is 78%, in favour of the majority spin.", "The remaining notes are on the crystal's structure and ground state.", "The crystal's relaxation moved far from the starting structure.", "The ground state leaves out spin–orbit coupling, which is strong on Rh, and can change or remove the moments, and with them the order and any gap."]}, "run_times": {"this_property": ["r²SCAN single point with band energies, 3 runs (3 atoms, 6,480 k-points, spin-polarised): from 40 s (bands at 306 k-points) to 49 s (bands at 320 k-points) on 16 vCPUs (Intel Xeon), summing to 2.3 min.", "BoltzTraP2, band interpolation and Boltzmann transport, 2 runs (3 atoms, 8 bands): 14 s (306 irreducible k-points) and 21 s (941 irreducible k-points) on 4 vCPUs (AMD EPYC).", "Together these used 39 vCPU-minutes."]}}